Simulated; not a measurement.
{"material": "P6₃/mmc Cd(10-10) on Ccce AuSn₄(001)", "family": "joints between two conductors", "design": {"substrate": "AuSn4", "film": "Cd", "fit": 1}, "method": "One abrupt interface between two stoichiometric slabs in vacuum, at 0 K, with the film strained to the substrate. Indices are on the axes of each space group's standard setting. Each crystal was relaxed beforehand in r²SCAN+rVV10 in VASP. The learned potential PET-MAD ranked its faces and endings, and with D3 chose the arrangement, and but for magnetic metals and some other magnets set the film's thinning and inner displacements and each slab's far face, which DFT holds as they are. r²SCAN+rVV10 in our DFT code (PAW, 480 eV, dipole correction) relaxed up to 6 Å on each side of the interface, and the same atoms of each slab alone, for up to three pairs of endings. The values are those of the pair with the highest work of separation less the cost of its two cuts, which is the potential's less what the bare slabs gain in DFT.", "check_against_measurements": {"summary": "The works were compared with published values for 30 pairs. The 6 pairs of solid elements, whose values rest on estimated surface energies, were 0.27 J/m² off (root mean square), but the 24 of a metal on a carbide, nitride or boride, mostly measured as liquid drops and then raised by 28% (the median by which the solid metals' calculated surface energies exceed their liquids' measured surface tensions), were 1.3 J/m² too high on average, and their differences hardly beat predicting none (1.15 against 1.26 J/m²). The work functions of 41 faces, nearly all of elements, were 0.31 eV off, and 0.11 eV too low on average. Works between other compounds, and the distance, are unchecked. About a fifth of the library was added after this comparison: most of its magnets, ordered alloys and semimetals, every crystal of over 24 atoms, and those with Pr, Nd or a noble gas.", "properties": {"work of separation": {"bar": "missed, with an error in a change of 1.18 J/m², against a bar of 0.45 and 1.44 for predicting no change", "least_change_taken_as_resolved": "1.45 J/m²"}, "contact potential": {"bar": "missed, with an error in a change of 0.41 eV, against a bar of 0.30 and 0.82 for predicting no change", "least_change_taken_as_resolved": "0.45 eV"}}}, "warnings": ["Nothing tests how far the two crystals would react in time, or whether this interface could be grown. Other faces, endings or oxygen contents can give very different values."], "substrate": {"formula": "AuSn4", "space_group": "Ccce", "lattice_lengths_A": [6.533, 11.803, 6.516], "face": "(001)", "cells_in_the_ending": 1, "outer_planes_before_relaxing": "Sn₂, Au at 1.1 Å, Sn₂ at 2.2 Å", "on_the_relaxed_bare_face": "each element's outermost atom lies at a depth of 0.0 Å for Sn and 1.4 Å for Au", "bare_work_function_eV": 4.29}, "film": {"formula": "Cd", "space_group": "P6_3/mmc", "lattice_lengths_A": [2.981, 2.981, 5.549], "face": "(10-10)", "cells_in_the_ending": 1, "outer_planes_before_relaxing": "Cd, Cd at 0.9 Å, Cd at 2.6 Å", "note": "The lattice lengths are the unstrained crystal's, and the bare levels the strained film's.", "bare_work_function_eV": 4.1}, "fit": "7 cells of Cd(10-10) on 3 of AuSn₄(001), with [1-213] along [100], in 115.7 Å² and 130 atoms; the film is strained by +3.9% and −3.9% in the plane and +0.5% along its normal", "values": {"work_of_separation_J_per_m2": 1.16, "shortest_distance_across_A": 2.83, "contact_potential_eV": -0.19}, "standard_errors": {}, "definitions": {"work_of_separation_J_per_m2": "The energy to part the interface into two relaxed slabs, with the film still strained.", "shortest_distance_across_A": "The shortest distance between an atom of the substrate and one of the film.", "contact_potential_eV": "The film's work function less the substrate's, on the bare faces that join."}, "search": ["the learned potential PET-MAD, with D3's dispersion, relaxed 32 placings, and has a work of separation of 1.17 J/m² for this one", "AuSn₄ ends, before relaxing and in one cell of its face, in Sn₂, Au at 1.1 Å, Sn₂ at 2.2 Å", "Cd ends, before relaxing and in one cell of its face, in Cd, Cd at 0.9 Å, Cd at 2.6 Å"], "other_endings": [], "bonding": "shortest distance across 2.83 Å (Cd–Sn, the film's atom first); contacts within 1.17 times their covalent radii and 0.7 Å of both atoms' shortest: Cd–Sn 13.8 per nm² at 2.83–3.29 Å, Cd–Au 4.3 per nm² at 2.84–3.03 Å", "structure": {"cell_A": [[6.533, 0.0, 0.0], [-3.266, 17.704, 0.0], [0.0, 0.0, 38.4]], "symbols": "Sn Sn Au Sn Sn Sn Sn Au Sn Sn Sn Sn Au Sn Sn Sn Sn Au Sn Sn Sn Sn Au Sn Sn Sn Sn Au Sn Sn Sn Sn Au Sn Sn Sn Sn Au Sn Sn Sn Sn Au Sn Sn Sn Sn Au Sn Sn Sn Sn Au Sn Sn Sn Sn Au Sn Sn Cd Cd Cd Cd Cd Cd Cd Cd Cd Cd Cd Cd Cd Cd Cd Cd Cd Cd Cd Cd Cd Cd Cd Cd Cd Cd Cd Cd Cd Cd Cd Cd Cd Cd Cd Cd Cd Cd Cd Cd Cd Cd Cd Cd Cd Cd Cd Cd Cd Cd Cd Cd Cd Cd Cd Cd Cd Cd Cd Cd Cd Cd Cd Cd Cd Cd Cd Cd Cd Cd", "substrate_atoms": 60, "positions_from_the_learned_potential_A": [[-1.25, 13.19, 6.9], [-2.0, 16.32, 6.9], [3.27, 11.81, 8.12], [1.02, 13.36, 8.81], [2.25, 16.16, 8.81], [-2.09, 13.38, 10.08], [-1.17, 16.13, 10.07], [-0.0, 11.8, 11.1], [2.2, 13.35, 12.16], [1.07, 16.16, 12.16], [-1.07, 13.35, 13.26], [-2.2, 16.16, 13.26], [3.27, 11.8, 14.38], [1.12, 13.38, 15.33], [2.19, 16.15, 15.38], [-2.18, 13.37, 16.59], [-1.14, 16.18, 16.61], [-0.01, 11.82, 17.4], [2.14, 13.27, 18.54], [1.16, 16.05, 18.52], [5.28, 1.39, 6.9], [4.53, 4.51, 6.9], [3.27, 0.01, 8.12], [1.02, 1.56, 8.81], [2.25, 4.35, 8.81], [4.44, 1.58, 10.08], [5.36, 4.33, 10.07], [6.53, 0.0, 11.1], [2.2, 1.55, 12.16], [1.07, 4.36, 12.16], [5.46, 1.55, 13.26], [4.33, 4.36, 13.26], [-0.0, 17.68, 14.37], [1.11, 1.55, 15.34], [2.18, 4.34, 15.34], [4.39, 1.54, 16.5], [5.42, 4.34, 16.51], [6.5, 0.03, 17.55], [2.15, 1.6, 18.43], [1.11, 4.33, 18.45], [2.02, 7.29, 6.9], [1.27, 10.41, 6.9], [0.0, 5.91, 8.12], [4.29, 7.46, 8.81], [-1.02, 10.26, 8.81], [1.18, 7.48, 10.08], [2.09, 10.23, 10.07], [3.27, 5.9, 11.1], [-1.07, 7.45, 12.16], [4.33, 10.26, 12.16], [2.2, 7.45, 13.26], [1.07, 10.26, 13.26], [0.01, 5.92, 14.37], [4.36, 7.45, 15.38], [-1.11, 10.23, 15.33], [1.14, 7.41, 16.62], [2.13, 10.23, 16.59], [3.31, 5.85, 17.54], [-1.16, 7.53, 18.53], [4.39, 10.32, 18.51], [0.66, 16.91, 31.5], [-1.2, 14.38, 30.98], [1.37, 15.66, 28.84], [-0.49, 13.13, 28.16], [0.67, 16.93, 26.28], [-1.2, 14.4, 25.42], [1.37, 15.62, 23.71], [-0.48, 13.16, 22.74], [0.66, 16.94, 21.19], [-1.17, 14.32, 20.03], [2.52, 1.73, 31.5], [-2.6, 16.9, 30.98], [3.24, 0.48, 28.84], [-1.89, 15.66, 28.16], [2.54, 1.75, 26.28], [-2.6, 16.93, 25.42], [3.29, 0.49, 23.73], [-1.76, 15.76, 22.84], [2.77, 1.9, 21.2], [-2.34, 16.97, 20.11], [1.12, 4.26, 31.5], [5.8, 1.73, 30.98], [1.84, 3.01, 28.84], [-0.03, 0.48, 28.16], [1.14, 4.28, 26.28], [5.8, 1.75, 25.42], [1.83, 3.01, 23.74], [0.0, 0.53, 22.67], [0.79, 4.04, 21.25], [5.55, 1.6, 19.85], [-0.28, 6.79, 31.5], [4.4, 4.26, 30.98], [0.44, 5.54, 28.84], [5.11, 3.01, 28.16], [-0.26, 6.81, 26.28], [4.4, 4.28, 25.42], [0.4, 5.54, 23.73], [5.05, 2.97, 22.83], [-0.23, 6.77, 21.14], [4.46, 4.29, 19.83], [-1.68, 9.32, 31.5], [3.0, 6.79, 30.98], [-0.96, 8.07, 28.84], [3.71, 5.54, 28.16], [-1.66, 9.34, 26.28], [3.0, 6.81, 25.42], [-0.96, 8.09, 23.72], [3.71, 5.49, 22.7], [4.59, 9.15, 21.22], [2.69, 6.64, 20.18], [3.46, 11.85, 31.5], [1.6, 9.32, 30.98], [4.17, 10.6, 28.84], [2.31, 8.07, 28.16], [3.47, 11.87, 26.28], [1.6, 9.34, 25.42], [4.18, 10.64, 23.67], [2.23, 7.99, 22.81], [3.29, 11.81, 20.98], [1.48, 9.24, 20.03], [2.06, 14.38, 31.5], [0.2, 11.85, 30.98], [2.77, 13.13, 28.84], [0.91, 10.6, 28.16], [2.07, 14.4, 26.28], [0.2, 11.87, 25.42], [2.77, 13.1, 23.66], [0.89, 10.56, 22.78], [2.49, 14.63, 21.18], [0.04, 11.72, 20.25]], "relaxed_positions_A": [[-1.25, 13.19, 6.9], [-2.0, 16.32, 6.9], [3.27, 11.81, 8.12], [1.02, 13.36, 8.81], [2.25, 16.16, 8.81], [-2.09, 13.38, 10.08], [-1.17, 16.13, 10.07], [-0.0, 11.8, 11.1], [2.2, 13.35, 12.16], [1.07, 16.16, 12.16], [-1.07, 13.35, 13.26], [-2.2, 16.16, 13.26], [3.27, 11.81, 14.38], [1.1, 13.39, 15.31], [2.19, 16.14, 15.36], [-2.18, 13.38, 16.58], [-1.11, 16.18, 16.65], [-0.0, 11.81, 17.37], [2.15, 13.25, 18.55], [1.21, 16.04, 18.56], [5.28, 1.39, 6.9], [4.53, 4.51, 6.9], [3.27, 0.01, 8.12], [1.02, 1.56, 8.81], [2.25, 4.35, 8.81], [4.44, 1.58, 10.08], [5.36, 4.33, 10.07], [6.53, 0.0, 11.1], [2.2, 1.55, 12.16], [1.07, 4.36, 12.16], [5.46, 1.55, 13.26], [4.33, 4.36, 13.26], [-0.0, 17.68, 14.37], [1.1, 1.56, 15.32], [2.17, 4.33, 15.32], [4.38, 1.53, 16.52], [5.42, 4.35, 16.52], [6.51, 0.03, 17.53], [2.13, 1.61, 18.43], [1.11, 4.36, 18.46], [2.02, 7.29, 6.9], [1.27, 10.41, 6.9], [0.0, 5.91, 8.12], [4.29, 7.46, 8.81], [-1.02, 10.26, 8.81], [1.18, 7.48, 10.08], [2.09, 10.23, 10.07], [3.27, 5.9, 11.1], [-1.07, 7.45, 12.16], [4.33, 10.26, 12.16], [2.2, 7.45, 13.26], [1.07, 10.26, 13.26], [0.01, 5.92, 14.38], [4.35, 7.46, 15.36], [-1.11, 10.22, 15.3], [1.11, 7.41, 16.65], [2.15, 10.22, 16.56], [3.3, 5.86, 17.52], [-1.18, 7.56, 18.56], [4.38, 10.35, 18.51], [0.65, 16.88, 31.5], [-1.21, 14.35, 30.98], [1.36, 15.63, 28.84], [-0.5, 13.1, 28.16], [0.66, 16.9, 26.28], [-1.21, 14.37, 25.42], [1.35, 15.6, 23.71], [-0.5, 13.14, 22.76], [0.64, 16.94, 21.2], [-1.2, 14.33, 20.02], [2.51, 1.7, 31.5], [-2.61, 16.88, 30.98], [3.22, 0.45, 28.84], [-1.9, 15.63, 28.16], [2.52, 1.72, 26.28], [-2.61, 16.9, 25.42], [3.28, 0.48, 23.74], [-1.76, 15.74, 22.85], [2.75, 1.89, 21.2], [-2.37, 16.97, 20.13], [1.11, 4.23, 31.5], [5.79, 1.7, 30.98], [1.82, 2.98, 28.84], [-0.04, 0.45, 28.16], [1.12, 4.25, 26.28], [5.79, 1.72, 25.42], [1.84, 3.0, 23.74], [-0.0, 0.52, 22.71], [0.81, 4.05, 21.25], [5.54, 1.6, 19.86], [-0.29, 6.76, 31.5], [4.39, 4.23, 30.98], [0.42, 5.51, 28.84], [5.09, 2.98, 28.16], [-0.28, 6.78, 26.28], [4.39, 4.25, 25.42], [0.38, 5.51, 23.73], [5.05, 2.97, 22.85], [-0.23, 6.75, 21.15], [4.45, 4.3, 19.85], [-1.69, 9.29, 31.5], [2.99, 6.76, 30.98], [-0.98, 8.04, 28.84], [3.69, 5.51, 28.16], [-1.68, 9.31, 26.28], [2.99, 6.78, 25.42], [-0.94, 8.08, 23.72], [3.71, 5.49, 22.72], [4.6, 9.15, 21.22], [2.7, 6.65, 20.18], [3.45, 11.82, 31.5], [1.59, 9.29, 30.98], [4.16, 10.57, 28.84], [2.3, 8.04, 28.16], [3.46, 11.84, 26.28], [1.59, 9.31, 25.42], [4.17, 10.62, 23.68], [2.22, 7.99, 22.83], [3.29, 11.8, 21.0], [1.49, 9.25, 20.01], [2.05, 14.35, 31.5], [0.19, 11.82, 30.98], [2.76, 13.1, 28.84], [0.9, 10.57, 28.16], [2.06, 14.37, 26.28], [0.19, 11.84, 25.42], [2.75, 13.09, 23.67], [0.89, 10.56, 22.78], [2.46, 14.62, 21.2], [0.03, 11.73, 20.22]], "largest_force_eV_per_A": 0.029}, "run_times": ["structure search with the learned potential PET-MAD and D3 (130 atoms): 174 s on 16 vCPUs (AMD EPYC).", "r²SCAN+rVV10 relaxation of a slab in our DFT code, 3 runs (60 to 130 atoms): 124 to 687 s each on 16 vCPUs (Intel Xeon).", "r²SCAN+rVV10 single point of a slab in our DFT code (130 atoms): 395 s on 60 vCPUs (AMD EPYC).", "r²SCAN+rVV10 single point of a slab in our DFT code, 2 runs (60 to 70 atoms): 158 to 206 s each on 16 vCPUs (Intel Xeon)."]}